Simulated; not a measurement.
{"property": "hyperfine couplings of a paramagnetic defect, as ESR and ENDOR would see them", "host": "bixbyite Y₂O₃", "formula": "Y2O3", "defect": "N on a site of O next to an interstitial H", "symbol": "N_O–H_i", "charge": -1, "spin_S": "1/2", "method": "Every coupling is calculated by DFT, and not measured, in the plane-wave PAW program VASP 6.6.1 (a patched build), with the tensors as in Szász, Hornos, Marsman and Gali (Phys. Rev. B 88, 075202). Each is under its method's name: the screened hybrid HSE06; DD-PBE0, an unscreened hybrid with a share of 1/ε∞ = 0.267 of exact exchange (with ε∞ from r²SCAN in our DFT code); the meta-GGA r²SCAN; or the GGA PBEsol. With less exact exchange a trapped carrier tends to spread further. The cell has 160 sites, on r²SCAN's lattice from our DFT code, with the Γ point alone, a cutoff of 400 eV and the PAW files H, N, O and Y_sv. The starting structure and the spin came from an earlier search over sites, shapes and spins, in r²SCAN and HSE06 in our DFT code. HSE06 relaxed it at that spin, aiming at forces under 0.05 eV/Å. Each method was then made self-consistent at that one structure and spin, from HSE06's orbitals. The contact term includes VASP's perturbative term for the core's polarisation at N and O, which VASP finds with a GGA's potential in every method. It leaves out the frozen core's polarisation at Y. The calculation is scalar-relativistic, with no spin–orbit coupling, and so has no g shift and no orbital term. It has no vibrations either. Nuclear spins, moments and abundances are from EasySpin's table, after Stone (IAEA INDC(NDS)-0658 and 0650).", "lab_check": "Couplings of a host's own d metal, or of a guest like it, with spin in its d shell are hardly checked, and may be as poor as those of other transition metals. For transition-metal guests' own nuclei, the method missed its check against 28 measured couplings: HSE06's median error in a coupling's size was 39%, with 8 within 30%. DD-PBE0's was 39%, r²SCAN's 51% and PBEsol's 48%. Even the 16 d³ and d⁵ ions of V to Fe, which have little orbital moment, were all too small in size in HSE06, by 30 to 57%. The 5 d⁷ and d⁸ ions of Co, Ni and Cu, whose orbital term is left out, were all too large, by 15 to 216%. For nuclei other than transition-metal guests' own, the method passed its check against 73 measured couplings of 45 centres: HSE06's median error in a coupling's size was 7%, with 65 within 30%. DD-PBE0's was 7%, r²SCAN's 10% and PBEsol's 19%. HSE06's median error in 16 measured quadrupole couplings' sizes was 8%, and 58 of 71 centres had the point group of their source's model. Signs weren't checked, and many of the measured values were read from abstracts or from others' tables. Another 8 measured centres have no finished calculation.", "known_error": "In tests in HSE06 on a few centres, the largest coupling of the atom with the most spin changed by up to 7% in a cell twice as large (5 centres, in SiC, AlN, Si₃N₄ and HfO₂), by up to 3% with a higher cutoff and finer grids (9 centres), and by under 1% when relaxed further (10). In the first two of those tests, weaker couplings changed by up to 11% and 6%. All of those were at the Γ point. For five more centres in smaller cells of InGaZnO₄, In₂O₃ and ZnO, three of them at a mean-value point, the higher cutoff and finer grids changed none by over 4%. In narrower gaps the spin reaches further, and the errors are larger: for Se⁺ in Si, in PBEsol, 512 sites on a mesh changed the nearest Si's coupling by about 20%, and a weaker one by over a factor of two. Each PAW file was tested on a few small radicals or free ions, against all-electron X2C in PySCF in the same functional, with the coupling's operator by our own code. Each isotope below has VASP's error in a for the worst test with s-like spin, and for the worst with pure p or d spin, whose a comes from polarisation alone, where there was such a test. Those errors are percentages of the all-electron HSE06 value, and a positive one lies on the side away from zero. With p or d spin, much of r²SCAN's and PBEsol's difference from HSE06 in a is this error in the core's treatment, so b and the atoms' spins compare the functionals more fairly. The field gradients weren't tested in that way. Quadrupole couplings of B, Zn, Ga, Ge and In may be somewhat off. Searching 61 defects again, with three times the random moves, found a lower state at 7 of their 183 stable charges (4%).", "definitions": "Couplings are for H = S·A·I, with the state's whole spin S, and include the sign of the isotope's magnetic moment. The isotropic part a is the contact term. The axial part b is half of the dipolar principal value of largest size, so an axial tensor has a + 2b along its axis and a − b across it. At g = 2, 28.0 MHz splits a line by 1 mT. Vzz is the electric field gradient's principal value of largest size, and η is |Vxx − Vyy|/|Vzz|. In the methods other than HSE06, b and Vzz are from the principal values whose axes lie nearest to HSE06's. An atom's spin is the net spin, in electrons, of all the space that is nearer to it than to any other atom, so a vacancy's is shared among its neighbours. The parts by angular momentum are those within its PAW sphere, which misses much of a diffuse orbital and can take in some of a neighbour's. Places are in Å from the defect's middle. They and the axes are in the Cartesian frame of the primitive cell below. A small v is a vacancy.", "notes": ["In the search this charge was never the lowest, at any Fermi level in the gap, so it would be seen only out of equilibrium, as after light or irradiation.", "Spin lies in the d shell of Y. Except in high-spin d⁵ and octahedral d³, the missing orbital term can change its couplings by up to a factor of three, or even their sign."], "structure_in_HSE06": {"in_words": "One N lies on a 4-fold site of O, with 1 H at 1.03 Å, 4 Y at 2.32 to 2.43 Å and 1 O at 2.96 Å. One H lies between the sites, with 1 N at 1.03 Å, 2 O at 2.22 to 2.60 Å and 3 Y at 2.37 to 2.53 Å. Those two atoms are 1.03 Å apart.", "atoms_as_element_x_y_z_spin": ["N -0.34 0.26 0.28 0.01", "H 0.34 -0.26 -0.28 0.00", "O 1.87 0.34 -1.78 0.00", "Y 0.74 2.03 -0.74 0.00", "Y -1.98 -1.12 -0.69 0.00", "Y -1.87 1.54 1.56 0.00", "Y 0.44 -1.20 2.06 0.16", "O 1.97 -2.06 0.65 0.06", "O -0.57 -2.12 -2.20 0.00", "O -0.90 -2.62 0.68 0.00", "O -0.89 0.39 3.23 0.00", "O -0.54 3.22 0.76 0.00", "O -3.31 -0.03 0.78 0.00", "Y 3.37 -1.06 -0.74 0.00", "Y 0.71 -3.38 -0.72 0.00"]}, "spin_on_all_atoms_by_element": {"HSE06": {"H": 0.0, "N": 0.01, "O": 0.38, "Y": 0.61}, "DD-PBE0": {"H": 0.0, "N": 0.01, "O": 0.38, "Y": 0.61}, "r²SCAN": {"H": 0.0, "N": 0.01, "O": 0.38, "Y": 0.61}, "PBEsol": {"H": 0.0, "N": 0.01, "O": 0.39, "Y": 0.6}}, "isotopes": {"¹⁴N": {"I": "1", "γ/2π_MHz/T": 3.078, "Q_barn": 0.02044, "natural_abundance_percent": 99.632, "tests_on_radicals": {"with s-like spin": {"all_electron_a_in_HSE06_MHz": 127, "VASP's_error_percent": {"HSE06": 2, "r²SCAN": 13, "PBEsol": 5}}, "with pure p spin": {"all_electron_a_in_HSE06_MHz": 26.2, "VASP's_error_percent": {"HSE06": 6, "r²SCAN": 67, "PBEsol": 22}}, "VASP's_error_in_b_in_HSE06_percent": 3}}, "¹H": {"I": "1/2", "γ/2π_MHz/T": 42.577, "natural_abundance_percent": 99.9885, "tests_on_radicals": {"with s-like spin": {"all_electron_a_in_HSE06_MHz": 1440, "VASP's_error_percent": {"HSE06": 0, "r²SCAN": 1, "PBEsol": 0}}}}, "⁸⁹Y": {"I": "1/2", "γ/2π_MHz/T": -2.095, "natural_abundance_percent": 100.0, "tests_on_radicals": {"with pure d spin": "none", "with s-like spin": {"all_electron_a_in_HSE06_MHz": -782, "VASP's_error_percent": {"HSE06": 3, "r²SCAN": 4, "PBEsol": 3}}, "VASP's_error_in_b_in_HSE06_percent": 8}}, "¹⁷O": {"I": "5/2", "γ/2π_MHz/T": -5.774, "Q_barn": -0.0256, "natural_abundance_percent": 0.038, "tests_on_radicals": {"with s-like spin": {"all_electron_a_in_HSE06_MHz": -275, "VASP's_error_percent": {"HSE06": 3, "r²SCAN": 15, "PBEsol": 6}}, "with pure p spin": {"all_electron_a_in_HSE06_MHz": -58.8, "VASP's_error_percent": {"HSE06": 5, "r²SCAN": 69, "PBEsol": 19}}, "VASP's_error_in_b_in_HSE06_percent": 2}}}, "about_the_shells": "No symmetry was imposed on the runs. The approximate point group has those of the crystal's operations that keep the nearby atoms within 0.07 Å (0.2 Å in a flexible network, if its bonds match), and the main spins and their couplings within 15%, in HSE06 or on a mesh if one was run. Spins and tensors are averaged over it, since the supercell and its k-point often have less symmetry than the defect. Where they split like nuclei by more than that, the group found is too low. A shell is the nuclei of one element that lie about as far from the defect's middle and whose principal values match within about 5% of the largest, by symmetry or by chance. Its values are their mean, and its place, neighbours and axis are those of one of them. Only the defect's own atoms, those with the most spin and the most strongly coupled are given, and none that lies nearly as close to the defect's image in the next cell. The values are for one frozen structure, whose spin can be gathered on fewer atoms than ESR finds. A real centre that hops or tunnels between like distortions shows their average, and one on another of the host's sites may differ.", "approximate_point_group": "C1", "shells": [{"nucleus": "¹⁴N", "count": 1, "role": "the defect's own", "place_Å": "-0.34 0.26 0.28", "from_the_nearest_atom_with_the_most_spin_Å": 2.43, "neighbours": "1 H at 1.03 Å and 4 Y at 2.32 to 2.43 Å", "spin_on_each_atom": {"HSE06": 0.005, "DD-PBE0": 0.005, "r²SCAN": 0.006, "PBEsol": 0.005}, "spin_in_its_sphere_in_HSE06": {"s": 0.001, "p": 0.002}, "isotropic_a_MHz": {"HSE06": 3.09, "DD-PBE0": 3.05, "r²SCAN": 3.41, "PBEsol": 3.99}, "core's_part_of_a_in_HSE06_MHz": -0.12, "axial_b_MHz": {"HSE06": 0.23, "DD-PBE0": 0.23, "r²SCAN": 0.25, "PBEsol": 0.2}, "principal_values_in_HSE06_MHz": [3.55, 2.89, 2.84], "axis_of_b_in_HSE06": "0.03 -0.65 0.76", "quadrupole_coupling_eQVzz/h_MHz": {"HSE06": 2.7, "DD-PBE0": 2.71, "r²SCAN": 2.76, "PBEsol": 2.39}, "η_in_HSE06": 0.48}, {"nucleus": "¹H", "count": 1, "role": "the defect's own", "place_Å": "0.34 -0.26 -0.28", "from_the_nearest_atom_with_the_most_spin_Å": 2.53, "neighbours": "1 N at 1.03 Å and 3 Y at 2.37 to 2.53 Å", "spin_on_each_atom": {"HSE06": 0.002, "DD-PBE0": 0.002, "r²SCAN": 0.002, "PBEsol": 0.003}, "isotropic_a_MHz": {"HSE06": -0.39, "DD-PBE0": -0.39, "r²SCAN": -0.46, "PBEsol": -0.34}, "axial_b_MHz": {"HSE06": 0.9, "DD-PBE0": 0.9, "r²SCAN": 0.89, "PBEsol": 0.84}, "principal_values_in_HSE06_MHz": [-1.74, 1.42, -0.85], "axis_of_b_in_HSE06": "0.22 -0.47 0.85"}, {"nucleus": "⁸⁹Y", "count": 1, "role": "the one with the most spin in HSE06", "place_Å": "0.44 -1.20 2.06", "neighbours": "5 O at 2.24 to 2.39 Å, 1 N at 2.43 Å and 1 H at 2.53 Å", "spin_on_each_atom": {"HSE06": 0.16, "DD-PBE0": 0.16, "r²SCAN": 0.155, "PBEsol": 0.142}, "spin_in_its_sphere_in_HSE06": {"s": 0.007, "p": 0.027, "d": 0.071, "f": 0.004}, "isotropic_a_MHz": {"HSE06": -29.9, "DD-PBE0": -30.3, "r²SCAN": -27.1, "PBEsol": -29.8}, "axial_b_MHz": {"HSE06": -3.67, "DD-PBE0": -3.74, "r²SCAN": -3.87, "PBEsol": -3.23}, "principal_values_in_HSE06_MHz": [-37.3, -26.9, -25.6], "axis_of_b_in_HSE06": "-0.50 0.70 -0.51"}, {"nucleus": "⁸⁹Y", "count": 1, "place_Å": "3.30 -1.15 4.51", "from_the_nearest_atom_with_the_most_spin_Å": 3.76, "neighbours": "6 O at 2.27 to 2.35 Å", "spin_on_each_atom": {"HSE06": 0.136, "DD-PBE0": 0.136, "r²SCAN": 0.137, "PBEsol": 0.131}, "spin_in_its_sphere_in_HSE06": {"s": 0.008, "p": 0.014, "d": 0.073, "f": 0.003}, "isotropic_a_MHz": {"HSE06": -32.0, "DD-PBE0": -31.9, "r²SCAN": -29.6, "PBEsol": -37.9}, "axial_b_MHz": {"HSE06": -1.55, "DD-PBE0": -1.6, "r²SCAN": -1.48, "PBEsol": -1.4}, "principal_values_in_HSE06_MHz": [-35.1, -30.5, -30.5], "axis_of_b_in_HSE06": "0.58 0.58 0.58"}, {"nucleus": "⁸⁹Y", "count": 1, "place_Å": "0.79 -4.02 4.50", "from_the_nearest_atom_with_the_most_spin_Å": 3.75, "neighbours": "6 O at 2.24 to 2.39 Å", "spin_on_each_atom": {"HSE06": 0.146, "DD-PBE0": 0.147, "r²SCAN": 0.143, "PBEsol": 0.132}, "spin_in_its_sphere_in_HSE06": {"s": 0.006, "p": 0.022, "d": 0.069, "f": 0.004}, "isotropic_a_MHz": {"HSE06": -27.1, "DD-PBE0": -27.3, "r²SCAN": -24.1, "PBEsol": -28.3}, "axial_b_MHz": {"HSE06": -2.99, "DD-PBE0": -3.05, "r²SCAN": -3.13, "PBEsol": -2.63}, "principal_values_in_HSE06_MHz": [-33.0, -24.7, -23.5], "axis_of_b_in_HSE06": "-0.50 -0.50 0.71"}, {"nucleus": "⁸⁹Y", "count": 1, "place_Å": "3.28 -3.66 1.64", "from_the_nearest_atom_with_the_most_spin_Å": 3.78, "neighbours": "6 O at 2.24 to 2.39 Å", "spin_on_each_atom": {"HSE06": 0.142, "DD-PBE0": 0.142, "r²SCAN": 0.139, "PBEsol": 0.128}, "spin_in_its_sphere_in_HSE06": {"s": 0.006, "p": 0.021, "d": 0.067, "f": 0.004}, "isotropic_a_MHz": {"HSE06": -25.6, "DD-PBE0": -25.8, "r²SCAN": -22.5, "PBEsol": -27.0}, "axial_b_MHz": {"HSE06": -2.87, "DD-PBE0": -2.93, "r²SCAN": -3.01, "PBEsol": -2.53}, "principal_values_in_HSE06_MHz": [-31.3, -23.3, -22.1], "axis_of_b_in_HSE06": "0.70 -0.51 -0.50"}, {"nucleus": "¹⁷O", "count": 1, "place_Å": "2.38 -5.01 3.19", "from_the_nearest_atom_with_the_most_spin_Å": 4.42, "neighbours": "4 Y at 2.21 to 2.28 Å", "spin_on_each_atom": {"HSE06": 0.066, "DD-PBE0": 0.066, "r²SCAN": 0.064, "PBEsol": 0.058}, "spin_in_its_sphere_in_HSE06": {"s": 0.002, "p": 0.013}, "isotropic_a_MHz": {"HSE06": -15.0, "DD-PBE0": -15.4, "r²SCAN": -17.1, "PBEsol": -13.0}, "core's_part_of_a_in_HSE06_MHz": 2.15, "axial_b_MHz": {"HSE06": -3.47, "DD-PBE0": -3.57, "r²SCAN": -3.83, "PBEsol": -2.87}, "principal_values_in_HSE06_MHz": [-21.9, -11.7, -11.3], "axis_of_b_in_HSE06": "-0.27 0.95 -0.17", "quadrupole_coupling_eQVzz/h_MHz": {"HSE06": -0.9, "DD-PBE0": -0.91, "r²SCAN": -0.96, "PBEsol": -0.89}, "η_in_HSE06": 0.87}, {"nucleus": "¹⁷O", "count": 1, "place_Å": "1.97 -2.06 0.65", "from_the_nearest_atom_with_the_most_spin_Å": 2.25, "neighbours": "4 Y at 2.22 to 2.29 Å", "spin_on_each_atom": {"HSE06": 0.061, "DD-PBE0": 0.062, "r²SCAN": 0.06, "PBEsol": 0.054}, "spin_in_its_sphere_in_HSE06": {"s": 0.002, "p": 0.012}, "isotropic_a_MHz": {"HSE06": -13.9, "DD-PBE0": -14.3, "r²SCAN": -15.9, "PBEsol": -12.1}, "core's_part_of_a_in_HSE06_MHz": 2.02, "axial_b_MHz": {"HSE06": -3.34, "DD-PBE0": -3.43, "r²SCAN": -3.68, "PBEsol": -2.74}, "principal_values_in_HSE06_MHz": [-20.6, -10.8, -10.4], "axis_of_b_in_HSE06": "-0.14 -0.29 0.95", "quadrupole_coupling_eQVzz/h_MHz": {"HSE06": -0.96, "DD-PBE0": -0.97, "r²SCAN": -1.0, "PBEsol": -0.99}, "η_in_HSE06": 0.87}], "agreement_between_methods": {"about": "Each is against HSE06. The overlap is 1 − Σ|s − s′|/Σ(|s| + |s′|) over all atoms, and is 1 where their spins are the same. The counts and the mean are over the shells above that have a principal value of 5 MHz or more in HSE06, and the mean is of the changes' sizes, in the principal value whose axis lies nearest to that of HSE06's largest. DD-PBE0 has nearly HSE06's share of exact exchange in this host, so their agreement is little test.", "DD-PBE0": {"overlap_of_the_atoms'_spins": 1.0, "shells_with_the_same_sign_of_a": "6 of 6", "same_strongest_shell": true, "mean_change_in_the_largest_principal_value_percent": 2}, "r²SCAN": {"overlap_of_the_atoms'_spins": 0.98, "shells_with_the_same_sign_of_a": "6 of 6", "same_strongest_shell": true, "mean_change_in_the_largest_principal_value_percent": 9}, "PBEsol": {"overlap_of_the_atoms'_spins": 0.91, "shells_with_the_same_sign_of_a": "6 of 6", "same_strongest_shell": false, "mean_change_in_the_largest_principal_value_percent": 9}}, "host_crystal": {"space_group": "Ia-3", "primitive_cell_Å": ["5.3045 5.3045 5.3045", "5.3045 -5.3045 -5.3045", "-5.3045 5.3045 -5.3045"], "supercell_matrix": [[-1, 1, 0], [0, -1, 1], [1, 2, 1]], "nearest_image_Å": 15}, "run_times": ["a rough start in PBEsol or PBEsol+U, an HSE06 relaxation, and the couplings in HSE06 and then in the three other methods, in VASP (161 atoms): 8,387 s on 32 vCPUs (AMD EPYC)."]}